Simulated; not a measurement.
{"formula": "Ce2SiS5", "space_group": "P2_1/c", "property": "electric field gradients and quadrupole couplings", "method": {"name": "r²SCAN", "program": "dft", "known_error": "In our tests on 74 crystals, none a known magnet or with a U, 83 quadrupole couplings lay typically 10% from the measured ones, but small ones can be far off, and in four salts with nearly degenerate d orbitals Fe's Mössbauer splittings were mostly 1.6 to 3 times too large."}, "notes": ["The gradients are for atoms at rest. Vzz is the tensor's principal value of largest size. A coupling is the size of eQVzz/h, for the isotope's tabulated quadrupole moment Q (Stone, IAEA, INDC(NDS)-0833, 2021). A site's number counts its element's sites in the structure's order.", "Spin–orbit coupling is left out, which can move the gradients at and beside Ce. In our tests it moved some heavy elements' by next to nothing, and Bi's in Bi₂Se₃ by over half.", "The remaining notes are on the crystal's structure and ground state.", "r²SCAN leaves the 4f electron of trivalent Ce at the Fermi level, which can make an insulator a metal. A partly filled 4f shell has several states in r²SCAN, and a calculation can end in one that is up to 0.1 eV per atom above the lowest.", "Beside the open 4f shell of trivalent Ce, Eu or Yb, the gap in r²SCAN usually opens at the 4f levels, and was 4 to 8 times too narrow in our tests on five oxides.", "r²SCAN can choose the wrong magnetic order, or give one to a crystal that really has none."], "caution": "The crystal's structure or ground state is in some doubt; see the notes after the results.", "values": {"sites": {"Ce1": {"Vzz_1e21_V_per_m2": null}, "Ce2": {"Vzz_1e21_V_per_m2": null}, "Si": {"Vzz_1e21_V_per_m2": -1.93, "asymmetry": 0.79}, "S1": {"Vzz_1e21_V_per_m2": 8.62, "asymmetry": 0.37, "Vzz_axis": "towards a neighbouring Si", "isotope": "33S", "quadrupole_coupling_size_MHz": 14.5, "highest_NQR_line_MHz": 7.4}, "S2": {"Vzz_1e21_V_per_m2": -1.81, "asymmetry": 0.34, "isotope": "33S", "quadrupole_coupling_size_MHz": 3.04, "highest_NQR_line_MHz": 1.55}, "S3": {"Vzz_1e21_V_per_m2": 9.64, "asymmetry": 0.28, "Vzz_axis": "towards a neighbouring Si", "isotope": "33S", "quadrupole_coupling_size_MHz": 16.2, "highest_NQR_line_MHz": 8.19}, "S4": {"Vzz_1e21_V_per_m2": 8.51, "asymmetry": 0.07, "Vzz_axis": "towards a neighbouring Si", "isotope": "33S", "quadrupole_coupling_size_MHz": 14.3, "highest_NQR_line_MHz": 7.15}, "S5": {"Vzz_1e21_V_per_m2": 10.7, "asymmetry": 0.23, "Vzz_axis": "towards a neighbouring Si", "isotope": "33S", "quadrupole_coupling_size_MHz": 18.0, "highest_NQR_line_MHz": 9.05}}}, "structure": {"cell": {"a": 7.574, "b": 12.602, "c": 7.874, "beta": 101.55}, "sites": [["Ce", "4e", 0.1657, 0.166, 0.1331], ["Ce", "4e", 0.2389, 0.5942, 0.0449], ["Si", "4e", 0.3295, 0.6166, 0.5966], ["S", "4e", 0.128, 0.7026, 0.6961], ["S", "4e", 0.1372, 0.1204, 0.497], ["S", "4e", 0.1745, 0.5304, 0.3871], ["S", "4e", 0.4205, 0.4979, 0.7816], ["S", "4e", 0.474, 0.2264, 0.9464]], "relaxed_in": "r²SCAN", "starting_structure": "a measured one from the Crystallography Open Database"}, "ground_state": {"method": "r²SCAN", "program": "dft", "energy_above_hull_meV_per_atom": 0, "magnetic_order": "ferrimagnetic", "kind_of_order_is_decided_in_this_method": false}, "notes_on_the_results": {"notes": ["In 10²¹ V/m², Vzz comes out as −10.5 (asymmetry 0.41) at Ce1 and +7.64 (asymmetry 0.71) at Ce2. That isn't given as a value, since the f shell may be partly filled, and this calculation can't be relied on for which of its orbitals are filled.", "The gradients are those of the magnetic state, whose order, uneven filling of the orbitals or slight distortion can give a site a gradient or an asymmetry that the structure's symmetry forbids. Where it makes a site's atoms differ, the largest is given. Vzz runs from −10.5 to −9.6 at Ce1. An NQR line leaves out the hyperfine field of that order, which would split it.", "The remaining notes are on the crystal's structure and ground state.", "Learned potentials relaxed some other structures of this formula and put them higher, and DFT didn't calculate them, so one may still be lower.", "The magnetic order is undecided, since the lowest states are too close to rank with confidence."]}, "run_times": {"this_property": ["r²SCAN single point with electric field gradients, with its SCF unconverged, 4 runs (32 atoms, 72 k-points, spin-polarised): 22 to 42 min each on 16 vCPUs (AMD EPYC), summing to 2.1 h.", "r²SCAN single point with electric field gradients, 2 runs (32 atoms, 72 k-points, spin-polarised): 51 min each on 32 vCPUs (AMD EPYC).", "r²SCAN single point, with its SCF unconverged (32 atoms, 72 k-points, spin-polarised): 21 min on 16 vCPUs (AMD EPYC).", "r²SCAN single point (32 atoms, 72 k-points, spin-polarised): 32 min on 32 vCPUs (AMD EPYC).", "Together these used 111 vCPU-hours."]}}